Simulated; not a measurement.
{"formula": "CuIn2GeO6", "space_group": "P1", "property": "relaxed structure and formation energy", "method": {"name": "r²SCAN", "program": "dft", "known_error": "On oxides and halides in our tests, it missed measured formation enthalpies by 0.07 eV per atom and volumes by 1% on average. Its competing phases and elements may have used any of our builds. Put on one zero, their energies agreed within 0.13 meV per atom in nine of ten, but about one magnetic run in fifty ended in another state."}, "notes": ["A learned potential took the relaxation's first steps, and DFT finished it. No distortion of lower symmetry was looked for, except any that an order of spins or orbitals brings, so the crystal may be unstable against one.", "The hull is built from a list of measured and predicted phases of these elements, in the same method. Most of those were relaxed by a learned potential and then loosely by DFT, which in a few left the potential's cell as it was.", "In our tests the cohesive energies of 22 transition metals missed by 0.4 eV per atom on average, and a compound carries its elements' errors in proportion.", "A label such as In1 counts that element's sites, in the structure's order.", "Our list of phases has no other structure of this formula, so none was compared.", "Its gap is called direct or indirect in the zone of the magnetic cell, which is twice as large as the crystal's primitive cell and folds its bands.", "r²SCAN can choose the wrong magnetic order, or give one to a crystal that really has none."], "caution": "Some of these results are doubtful; see the notes after them.", "values": {"formation_energy_eV_per_atom": -1.551, "energy_above_hull_meV_per_atom": 78, "cohesive_energy_eV_per_atom": 4.51, "band_gap_eV": 1.15, "gap_is_direct": false, "least_direct_gap_eV": 1.21, "density_g_per_cm3": 6.9, "volume_Å3_per_atom": 11.11, "magnetic_order": "antiferromagnetic", "kind_of_order_is_decided_in_this_method": true, "net_moment_μB_per_formula_unit": 0.0, "dimensions_of_bonding": 3, "is_polar": true, "nearest_neighbours_Å": {"Ge–O": 1.83, "Cu–O": 1.95, "In–O": 2.08}, "neighbours": {"Cu": "6 O (5 at 1.95 to 2.23 and 1 at 2.50 Å) [CuO₆ octahedron, uneven bonds, angles 79 to 103°]", "In1 and In2": "6 O at 2.08 to 2.39 Å [InO₆ octahedron, uneven bonds, angles 69 to 112°]", "Ge": "6 O at 1.83 to 2.02 Å [GeO₆ octahedron, uneven bonds, angles 81 to 97°]", "O1, O4 and O5": "1 Ge at 1.89 to 1.91 Å, 1 Cu at 2.09 to 2.23 Å and 2 In at 2.08 to 2.34 Å", "O2": "1 Cu at 1.95 Å, 1 Ge at 1.96 Å and 2 In at 2.12 and 2.39 Å", "O3": "1 Ge at 1.83 Å, 2 In at 2.09 and 2.22 Å and 1 Cu at 2.50 Å", "O6": "1 Cu at 1.96 Å, 1 Ge at 2.02 Å and 2 In at 2.11 and 2.21 Å"}, "shortest_distances_of_other_pairs_Å": {"In–Ge": 2.96, "Cu–In": 3.0, "Cu–Ge": 3.66, "In–In": 3.67}, "lowest_mixture_of_other_formulas": [{"formula": "In2Ge2O7", "space_group": "Fd-3m", "share_of_atoms": 0.55, "formation_energy_eV_per_atom": -1.841, "structure_is_from": "the Materials Project"}, {"formula": "In2O3", "space_group": "Ia-3", "share_of_atoms": 0.25, "formation_energy_eV_per_atom": -1.851, "structure_is_from": "the Materials Project"}, {"formula": "CuO", "space_group": "C2/c", "share_of_atoms": 0.2, "formation_energy_eV_per_atom": -0.771, "structure_is_from": "the Materials Project"}], "energy_above_that_mixture_meV_per_atom": 78}, "structure": {"cell": {"a": 5.141, "b": 5.301, "c": 5.405, "alpha": 62.79, "beta": 89.8, "gamma": 61.77}, "sites": [["Cu", "1a", 0, 0, 0], ["In", "1a", 0.2142, 0.5565, 0.646], ["In", "1a", 0.7302, 0.5437, 0.1609], ["Ge", "1a", 0.5074, 0.9778, 0.5232], ["O", "1a", 0.1508, 0.0712, 0.3078], ["O", "1a", 0.297, 0.0714, 0.801], ["O", "1a", 0.423, 0.4077, 0.3387], ["O", "1a", 0.6108, 0.5302, 0.7788], ["O", "1a", 0.7792, 0.8295, 0.3109], ["O", "1a", 0.8831, 0.8172, 0.8079]], "relaxed_in": "r²SCAN", "before_relaxation": {"source": "a calculated one from the Alexandria database", "space_group": "P1", "cell": {"a": 5.215, "b": 5.369, "c": 5.49, "alpha": 62.9, "beta": 89.81, "gamma": 61.88}, "sites": [["Cu", "1a", 0, 0, 0], ["In", "1a", 0.2123, 0.558, 0.6452], ["In", "1a", 0.7295, 0.5421, 0.162], ["Ge", "1a", 0.5067, 0.9763, 0.5256], ["O", "1a", 0.1489, 0.0688, 0.3129], ["O", "1a", 0.2982, 0.0708, 0.8054], ["O", "1a", 0.4247, 0.4046, 0.3432], ["O", "1a", 0.6091, 0.5292, 0.7818], ["O", "1a", 0.78, 0.8247, 0.3152], ["O", "1a", 0.8848, 0.8124, 0.8132]]}}, "notes_on_the_results": {"notes": ["Through its 6 O, Cu shares a face with 1 In, edges with 3 In, and corners with 3 In and 6 Ge. Through its 6 O, In1 shares a face with 1 Cu, edges with 3 Ge, and corners with 3 Cu and 6 In (In–O–In 115 to 128°). Through its 6 O, In2 shares a face with 1 Ge, edges with 3 Cu, and corners with 6 In (In–O–In 115 to 128°) and 3 Ge. Through its 6 O, Ge shares a face with 1 In, edges with 3 In, and corners with 6 Cu and 3 In.", "The formation energy is relative to fcc Cu, tetragonal In, diamond Ge and O₂ molecules.", "The In₂Ge₂O₇ in the mixture lies 4 meV per atom below a measured form, which is in space group C2/m (COD 8100988).", "Without a U, the gap in r²SCAN of a compound with moments on an open d shell can be several times too narrow."]}, "run_times": {"relaxation_and_ground_state": ["The learned potential PET-MAD, first guess at the structure, which DFT may not use (10 atoms): 14 s on 4 vCPUs (AMD EPYC).", "r²SCAN single point, 2 runs (10 atoms): 14 s (180 k-points, light settings) and 26 s (100 k-points, spin-polarised) on 4 vCPUs (AMD EPYC).", "r²SCAN single point, 16 runs (spin-polarised): from 9 s (10 atoms, 180 k-points, light settings) to 27 s (20 atoms, 192 k-points) on 16 vCPUs (AMD EPYC), summing to 4.1 min.", "r²SCAN relaxation (10 atoms, 180 k-points, spin-polarised, 6 steps): 24 s on 16 vCPUs (AMD EPYC).", "r²SCAN single point with band energies, 2 runs (20 atoms, 192 k-points, spin-polarised): 39 s (bands at 37 k-points) and 54 s (bands at 133 k-points) on 16 vCPUs (AMD EPYC).", "Together these used 1.7 vCPU-hours."]}}